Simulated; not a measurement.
{"formula": "Cs3BP2", "space_group": "C2/c", "property": "lattice thermal conductivity", "of": {"temperature_K": 300}, "method": {"name": "the phonons' Boltzmann equation with three-phonon, four-phonon and isotope scattering, and wave-like tunnelling between branches, on forces from r²SCAN+rVV10", "program": "The DFT code, and phono3py 4.13, with our own scripts for the force constants, the four-phonon rates and the isotopes' scattering", "known_error": "In our test of r²SCAN near 300 K on 7 crystals with such strongly damped phonons, it was typically a factor of 1.4 from the measured value, and mostly too low. Our first tests had four-phonon rates from the quartic constants alone. With this record's method, on r²SCAN's or r²SCAN+rVV10's forces from the DFT code, 68 crystals' conductivities near 300 K lay a median of 12% above their measured values, and missed them by a factor of 1.3 on average. Most of those have no molecular ion."}, "notes": ["The conductivity is a mean over directions, for the perfect lattice as it is at 0 K, whether or not that survives to this temperature.", "The force constants were fitted to the forces in 118 randomly displaced supercells, with Born charges found by perturbation theory with r²SCAN.", "The strongest bonds set the cubic forces' share, which says little of a loosely held atom.", "The carriers' medians are weighted by the heat that each mode carries, and that of the free path needn't be the product of the other two. These medians follow whichever modes still carry the heat, so more scattering can raise them.", "Branches are counted from the lowest at each wavevector.", "The phonons' mesh has 686 wavevectors, and a listed mode's share of the heat is that of all its equivalent wavevectors together. The modes nearest Γ also stand for the longer waves that the mesh misses, so their shares, and those of the lowest frequencies, depend on the mesh. The four-phonon rates are sampled at random, so the lifetime and share of a mode that is scattered mostly that way can be far off.", "Tunnelling between branches is in the conductivity, and is left out of the shares of the heat and of the medians.", "An element's sites are numbered in the order in which the structure lists them.", "Wavevectors q are in the reciprocal axes of the conventional cell.", "The remaining notes are on the crystal's structure and ground state.", "The gap in r²SCAN+rVV10 is typically 20 to 30% too narrow, by our tests."], "caution": "Some of these results are doubtful; see the notes after them.", "structure": {"cell": {"a": 9.76, "b": 9.581, "c": 9.824, "beta": 109.77}, "sites": [["Cs", "4e", 0, 0.1593, 0.25], ["Cs", "8f", 0.2032, 0.4495, 0.9823], ["B", "4e", 0, 0.788, 0.25], ["P", "8f", 0.1188, 0.2142, 0.6481]], "relaxed_in": "r²SCAN+rVV10", "starting_structure": "a measured one from the Crystallography Open Database"}, "values": {"conductivity_W_per_m_K": 0.52, "conductivity_by_axis_W_per_m_K": {"a": 0.58, "b": 0.43, "c": 0.57}, "principal_conductivities_W_per_m_K": [0.43, 0.53, 0.6], "isotopically_pure_conductivity_W_per_m_K": 0.53, "conductivity_in_100_nm_grains_W_per_m_K": 0.42, "conductivity_by_axis_within_one_100_nm_grain_W_per_m_K": {"a": 0.47, "b": 0.34, "c": 0.45}, "frequency_below_which_heat_is_carried_in_100_nm_grains_cm-1": {"50%": 23, "90%": 59}, "percent_of_heat_by_the_lowest_three_branches_in_100_nm_grains": 72, "lattice_thermal_diffusivity_mm2_per_s": 0.5, "isochoric_heat_capacity_MJ_per_m3_K": 1.03, "heat_carriers": {"median_free_path_nm": 17, "median_speed_km_per_s": 1.4, "median_lifetime_ps": 11, "percent_of_heat_capacity_that_carries_half_the_heat": 0.65}, "frequency_below_which_heat_is_carried_cm-1": {"50%": 20, "90%": 54}, "percent_of_heat_by_frequency_cm-1": {"0 to 10": 14, "10 to 20": 35, "20 to 30": 25, "30 to 40": 9, "40 to 50": 4, "50 to 60": 5, "60 to 70": 1, "70 to 80": 1, "80 to 90": 1, "over 90": 5}, "percent_of_heat_by_branch": {"1": 22, "2": 29, "3": 27, "4": 3, "5": 2, "6": 1, "7 to 36": 16}, "modes_that_carry_the_most_heat": [{"branch": 3, "at": "q = (0, 1/7, 0)", "equivalent_wavevectors": 2, "frequency_cm-1": 13, "speed_km_per_s": 2.5, "lifetime_ps": 40, "percent_of_heat": 3.1}, {"branch": 3, "at": "q = (1/7, 0, −1/7)", "equivalent_wavevectors": 2, "frequency_cm-1": 18, "speed_km_per_s": 2.9, "lifetime_ps": 30, "percent_of_heat": 3.0}, {"branch": 1, "at": "q = (0, 0, 1/7)", "equivalent_wavevectors": 2, "frequency_cm-1": 8, "speed_km_per_s": 1.7, "lifetime_ps": 90, "percent_of_heat": 2.9}, {"branch": 2, "at": "q = (1/7, 0, 0)", "equivalent_wavevectors": 2, "frequency_cm-1": 9, "speed_km_per_s": 1.7, "lifetime_ps": 70, "percent_of_heat": 2.4}, {"branch": 3, "at": "q = (0, 1/7, 1/7)", "equivalent_wavevectors": 4, "frequency_cm-1": 20, "speed_km_per_s": 2.7, "lifetime_ps": 16, "percent_of_heat": 2.3}, {"branch": 3, "at": "q = (0, 0, 1/7)", "equivalent_wavevectors": 2, "frequency_cm-1": 14, "speed_km_per_s": 2.7, "lifetime_ps": 26, "percent_of_heat": 2.2}, {"branch": 3, "at": "q = (1/7, 0, 0)", "equivalent_wavevectors": 2, "frequency_cm-1": 14, "speed_km_per_s": 2.6, "lifetime_ps": 27, "percent_of_heat": 2.1}, {"branch": 3, "at": "q = (1/7, 1/7, 0)", "equivalent_wavevectors": 4, "frequency_cm-1": 19, "speed_km_per_s": 2.6, "lifetime_ps": 16, "percent_of_heat": 2.1}], "heat_capacity_weighted_anharmonic_linewidth_percent_of_frequency": 5.0, "cubic_forces_at_classical_thermal_displacements_percent_of_harmonic": 23, "four_phonon_percent_of_heat_carrying_phonons_scattering": 15, "tunnelling_percent_of_conductivity": 17}, "ground_state": {"method": "r²SCAN+rVV10", "program": "dft", "energy_above_hull_meV_per_atom": 0, "magnetic_order": "none"}, "notes_on_the_results": {"notes": ["The isotopes' scattering is by Tamura's formula, with each atom's density of modes from our own sum over 27,777 wavevectors, in place of phono3py's widths.", "The four-phonon rates are our own sum of the golden rule. Beside the quartic constants, their amplitude has the cubic ones in second order, which cancel much of the quartic term where stiff bonds swing.", "Resonances, which the three-phonon rates already count, are subtracted from the four-phonon ones, and a rate that then falls below zero is set to zero.", "The direction of the lowest principal value lies along b.", "The conductivity would be 16% higher without four-phonon scattering, and unchanged in the relaxation-time approximation.", "Our own correction for the longest sound waves, which phono3py's mesh samples poorly, gives 13% of the conductivity.", "The grains' walls are taken to scatter every phonon. The conductivity in grains includes 0.09 W/(m K) of tunnelling, which was calculated again with the walls' scattering added to the modes' widths. The values by axis within one grain include tunnelling.", "Tunnelling isn't calculated again for the mean values without four-phonon scattering and with one isotope of each element, but is held at 0.09 W/(m K).", "By the fitted force constants, the lowest optical mode at Γ is 38 cm⁻¹, with 96% of its kinetic energy on Cs (49% on Cs1 and 46% on Cs2); and the lowest mode of the waves that double the cell, at q = (0, 0, 1/2), is 23 cm⁻¹, with 86% of its kinetic energy on Cs (51% on Cs2 and 35% on Cs1) and 12% on P. Under 40 cm⁻¹ the fit can be off by tens of cm⁻¹, and can hide a weak instability. A mode can be low because its atoms are heavy, so these shares needn't show which atom is held most loosely.", "At 300 K its phonons are strongly damped. Heat then also shifts their frequencies, which is left out, and can change the value by a third or more.", "A separate calculation of its harmonic spectrum, by frozen waves, found no imaginary mode at its own wavevectors."]}, "run_times": {"this_property": ["Drawing of randomly displaced supercells: 2 s on 4 vCPUs (AMD EPYC).", "r²SCAN+rVV10 single point, 122 runs: from 5 s (36 atoms, 6 k-points) to 32 s (60 atoms, 12 k-points) on 16 vCPUs (AMD EPYC), summing to 30 min.", "r²SCAN DFPT permittivity and Born charges with their ground state (12 atoms, 36 k-points, further k-points of its own for the field's response): 24 s on 16 vCPUs (AMD EPYC).", "phono3py and our own script, phonon Boltzmann transport with three-phonon scattering and randomly sampled four-phonon processes, after a fit of force constants to given forces (12 atoms, 686 three-phonon q-points): 14 min on 16 vCPUs (AMD EPYC).", "Together these used 12 vCPU-hours."]}}